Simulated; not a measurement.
{"reaction": "SnMe3(NH2) → SnMe2(NH2) + Me", "what": "Loss of Me from amidotrimethyltin as a radical, in the gas", "ligands": {"Me": "methyl", "NH2": "amido"}, "about": "Each species is calculated as one uncharged molecule in vacuum, in its lowest form found, whatever its form in a real solid, liquid or vapour. Molecules are chosen to fill series, and some have never been made.", "series": ["Loss of Me from MMe3(NH2) as a radical, in the gas", "Loss of X from Sn(NH2)X3 as a radical, in the gas", "Loss of Me from SnMe3Z as a radical, in the gas", "Loss of Me from SnMeₙ(NH2)₄₋ₙ as a radical, in the gas"], "method": {"program": "The DFT code, in Gaussian basis sets, with all electrons and scalar relativity (X2C).", "structures": "Shapes, conformers and spins were searched with the learned potential OrbMol-v2. The lowest few of each spin were then relaxed in PBE0-D3(BJ), which also gave the harmonic vibrations. That used x2c-TZVPPall on C and H, and the energies' basis on other atoms.", "energies": "Single points on those structures, each with a search for lower electronic states, in x2c-TZVPPall (quadruple zeta from K on) with added diffuse functions, and with no counterpoise correction. Open shells are unrestricted, and so is a singlet where that lowers it. Each species has the spin that is lowest in ωB97M-V, which is the main method. ωB97M(2) is a double hybrid.", "CCSD(T)": "On restricted Hartree–Fock orbitals, in x2c-TZVPPall, plus MP2's change on going to x2c-QZVPPall with added diffuse functions. Hf to Hg instead have cc-pwCVTZ-PP and cc-pwCVQZ-PP, with core potentials. The valence is correlated, with any shells just under it, and the rest is frozen. It isn't extrapolated to a complete basis.", "thermal_terms": "An ideal gas at 1 bar, of rigid rotors with PBE0-D3(BJ)'s unscaled harmonic vibrations. The entropy of modes under about 100 cm⁻¹ is damped by Grimme's formula. Only one conformer counts, so entropies and free energies of floppy molecules are rough. All the methods share these terms, and the spin–orbit shift.", "charges_and_bond_orders": "Intrinsic charges and spin populations come from the DFT code's own form of intrinsic atomic orbitals, and bond orders are Wiberg–Mayer indices in similar orbitals.", "spin_orbit_coupling": "Its shift is that of self-consistent two-component PBE0, in a triple-zeta basis with spin–orbit core potentials on heavy atoms. A light degenerate radical has its first-order lowering instead, and a free F, Cl or Br atom has its hydride's shift plus that lowering (an atom's from the DFT code's built-in PBE atom)."}, "check_against_measurements": "On 36 measured main-group bond enthalpies (nearly all to H, halogens or alkyls, and none of them to Ga or In), ωB97M-V is off by a mean of 10 kJ/mol (3.1%), and passes the marks that were set beforehand. Its changes between like molecules are 18% off, and 40 of the 40 clear ones have the right sign. The other methods' mean errors are PBE0-D3(BJ) 4.7% on 39, r²SCAN-D4 5.4% on 39, ωB97M(2) 3.3%, CCSD(T) 3.3% on 38. Cases that the two ωB97M functionals were probably fitted to don't count for those.", "check_of_the_search": "Of 139 random reactions that were searched again, with 2.5 times the effort and other random starts, 0 of 263 species and 2 of 32 saddles came out over 4 kJ/mol lower. The largest fall in a barrier was 41 kJ/mol (13%). The reaction enthalpies moved by a mean of 0.1 kJ/mol (0.04%). That leaves out 1 whose repeat hadn't ended.", "products_less_reactants": {"enthalpy_at_298_K_kJ_per_mol": {"ωB97M-V": 282.7, "PBE0-D3(BJ)": 271.5, "r²SCAN-D4": 250.2, "ωB97M(2)": 287.6, "CCSD(T)": 283.6}, "agreement": "The 5 values agree on its sign. They span 37 kJ/mol, or 13% of ωB97M-V's.", "its_parts_kJ_per_mol": {"ωB97M-V electronic energy": 296.9, "spin–orbit shift": -0.2, "PBE0-D3(BJ) zero-point energy": -17.7, "heating to 298 K": 3.7}, "PBE0-D3(BJ)_entropy_at_298_K_J_per_mol_K": 151, "ωB97M-V_Gibbs_energy_at_1_bar_kJ_per_mol": {"298 K": 238, "500 K": 206, "700 K": 174}, "D3(BJ)_dispersion's_part_of_PBE0's_value_kJ_per_mol": 6.8}, "the_broken_bond_in_PBE0-D3(BJ)": {"ligand": "Me", "distances_Å": {"Sn–C": 2.152}, "bond_order": 0.83, "relaxed_force_constant_N_per_m": 207, "ligand's_intrinsic_charge_e": -0.31, "ligand's_Bader_charge_e": -0.4, "electronic_energy_to_part_the_unrelaxed_fragments_kJ_per_mol": 319, "their_relaxation_afterwards_kJ_per_mol": {"the rest": -2, "the ligand": -32}}, "ceilings_on_the_rate": {"method": "A rough ceiling, as no path was searched: the equilibrium constant, times the rate at which the two products would rejoin if every collision of hard spheres 5 Å across did so, and at most kT/h. A barrier to rejoining, a change of spin or the need to line up makes the real rate lower, perhaps by powers of ten. It's the forward rate alone, in the high-pressure limit, so a small molecule at a reactor's pressure can be far slower, and a surface far faster. The rates aren't checked against measurements, and an error of 10 kJ/mol changes one 8-fold at 300 °C. The methods share their entropies, whose error can be tenfold too, and isn't in the spread.", "200 °C": {"log10_of_the_rate_per_s": {"ωB97M-V": -13.2, "PBE0-D3(BJ)": -11.9, "r²SCAN-D4": -9.6, "ωB97M(2)": -13.7, "CCSD(T)": -13.3}, "spread_across_methods_in_powers_of_ten": 4.1, "in_ωB97M-V": {"set_by": "the products' parting", "ΔH_kJ_per_mol": 283, "log10_of_the_prefactor_of_exp(−ΔH/RT)_per_s": 18.0}}, "300 °C": {"log10_of_the_rate_per_s": {"ωB97M-V": -7.7, "PBE0-D3(BJ)": -6.7, "r²SCAN-D4": -4.8, "ωB97M(2)": -8.2, "CCSD(T)": -7.8}, "spread_across_methods_in_powers_of_ten": 3.4, "in_ωB97M-V": {"set_by": "the products' parting", "ΔH_kJ_per_mol": 282, "log10_of_the_prefactor_of_exp(−ΔH/RT)_per_s": 18.0}}, "400 °C": {"log10_of_the_rate_per_s": {"ωB97M-V": -3.9, "PBE0-D3(BJ)": -3.0, "r²SCAN-D4": -1.4, "ωB97M(2)": -4.3, "CCSD(T)": -4.0}, "spread_across_methods_in_powers_of_ten": 2.9, "in_ωB97M-V": {"set_by": "the products' parting", "ΔH_kJ_per_mol": 281, "log10_of_the_prefactor_of_exp(−ΔH/RT)_per_s": 17.9}}}, "species": [{"species": "SnMe3(NH2)", "name": "amidotrimethyltin", "formula": "C3H11NSn", "spin": "singlet", "starts_relaxed": {"by the learned potential": 24, "by DFT, until clearly higher": 2}, "in_PBE0-D3(BJ)": {"bonds_to_the_centre": [{"ligand": "Me", "count": 2, "distances_Å": {"Sn–C": 2.141}, "bond_order": 0.87, "relaxed_force_constant_N_per_m": 217, "ligand's_intrinsic_charge_e": -0.29}, {"ligand": "Me", "count": 1, "distances_Å": {"Sn–C": 2.152}, "bond_order": 0.83, "relaxed_force_constant_N_per_m": 207, "ligand's_intrinsic_charge_e": -0.31}, {"ligand": "NH2", "count": 1, "distances_Å": {"Sn–N": 2.046}, "bond_order": 0.83, "relaxed_force_constant_N_per_m": 249, "ligand's_intrinsic_charge_e": -0.41}], "angles_degrees": {"C–Sn–C": [111, 113], "C–Sn–N": [105, 112]}, "centre's_charge_e": {"intrinsic": 1.3, "Bader": 1.75}, "dipole_moment_D": 1.19, "highest_filled_level_eV": -6.73, "orbital_gap_eV": 6.27, "zero_point_energy_kJ_per_mol": 348.6, "entropy_at_298_K_J_per_mol_K": 420, "strongest_harmonic_infrared_bands_[cm⁻¹,km/mol]": [[532, 184], [780, 138], [835, 32], [3059, 33], [3153, 32]], "atoms_Å": "Sn 0.000 0.000 0.000; C 0.367 1.471 -1.511; H 0.462 0.984 -2.481; H 1.290 2.010 -1.297; H -0.452 2.190 -1.555; C -0.080 0.906 1.950; H -0.915 1.604 2.012; H -0.208 0.139 2.715; H 0.844 1.448 2.150; C -1.759 -1.159 -0.374; H -1.886 -1.914 0.402; H -1.671 -1.658 -1.338; H -2.643 -0.521 -0.384; N 1.546 -1.328 -0.176; H 1.491 -2.108 0.465; H 2.459 -0.909 -0.049"}}, {"species": "SnMe2(NH2)", "name": "amidodimethyltin", "formula": "C2H8NSn", "spin": "doublet", "⟨S²⟩_in_ωB97M-V": 0.754, "starts_relaxed": {"by the learned potential": 24, "by DFT, until clearly higher": 1}, "in_PBE0-D3(BJ)": {"bonds_to_the_centre": [{"ligand": "Me", "count": 2, "distances_Å": {"Sn–C": 2.165}, "bond_order": 0.9, "relaxed_force_constant_N_per_m": 189, "ligand's_intrinsic_charge_e": -0.27}, {"ligand": "NH2", "count": 1, "distances_Å": {"Sn–N": 2.051}, "bond_order": 0.95, "relaxed_force_constant_N_per_m": 241, "ligand's_intrinsic_charge_e": -0.35}], "angles_degrees": {"C–Sn–C": [110], "C–Sn–N": [103]}, "centre's_charge_e": {"intrinsic": 0.9, "Bader": 1.25}, "centre's_intrinsic_spin_population": 0.66, "dipole_moment_D": 0.52, "highest_filled_level_eV": -5.21, "orbital_gap_eV": 2.75, "zero_point_energy_kJ_per_mol": 252.6, "entropy_at_298_K_J_per_mol_K": 376, "strongest_harmonic_infrared_bands_[cm⁻¹,km/mol]": [[510, 32], [526, 138], [595, 37], [735, 35], [772, 36]], "atoms_Å": "Sn 0.000 0.000 0.000; C 0.187 -0.182 2.150; H -0.496 -0.940 2.530; H 1.208 -0.455 2.416; H -0.061 0.785 2.591; C 1.248 1.621 -0.710; H 0.970 2.521 -0.159; H 1.091 1.786 -1.775; H 2.298 1.394 -0.534; N -1.896 0.745 -0.233; H -2.635 0.159 0.133; H -2.148 0.988 -1.183"}}, {"species": "Me", "name": "methyl radical", "formula": "CH3", "smiles": "[CH3]", "spin": "doublet", "⟨S²⟩_in_ωB97M-V": 0.753}], "run_times": ["search over shapes, conformers and spins, with the learned potential OrbMol-v2, 3 runs (4 to 16 atoms): 14 to 71 s each on 4 vCPUs (AMD EPYC).", "PBE0-D3(BJ) relaxations and vibrations, in the DFT code (16 atoms): 135 s on 8 vCPUs (AMD EPYC).", "single points in four functionals, with PBE0's charges and bond orders, in the DFT code (16 atoms): 67 s on 8 vCPUs (AMD EPYC).", "PBE0-D3(BJ) relaxations and vibrations, in the DFT code, 2 runs (4 to 12 atoms): 14 to 183 s each on 4 vCPUs (AMD EPYC, Intel Xeon).", "single points in four functionals, with PBE0's charges and bond orders, in the DFT code, 2 runs (4 to 12 atoms): 15 to 74 s each on 4 vCPUs (AMD EPYC).", "PBE0 single points without and with spin–orbit coupling, in the DFT code, 3 runs (4 to 16 atoms): 3 to 34 s each on 4 vCPUs (AMD EPYC).", "CCSD(T) in a triple-zeta basis, and MP2 in a quadruple-zeta one, in the DFT code, 2 runs (12 to 16 atoms): 81 to 122 s each on 16 vCPUs (AMD EPYC).", "CCSD(T) in a triple-zeta basis, and MP2 in a quadruple-zeta one, in the DFT code (4 atoms): 4 s on 4 vCPUs (AMD EPYC).", "PBE0-D3(BJ) single points of the two unrelaxed fragments, in the DFT code (12 atoms): 6 s on 4 vCPUs (AMD EPYC)."]}